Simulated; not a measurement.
{"formula": "AgPSe3", "space_group": "C2/m", "property": "lattice thermal conductivity", "of": {"temperature_K": 300}, "method": {"name": "the phonons' Boltzmann equation by relaxation times, with three-phonon and isotope scattering, and wave-like tunnelling between branches, on forces from r²SCAN+rVV10", "program": "The DFT code and phono3py 4.13, with our own scripts for the force constants", "known_error": "In our tests near 300 K, some in PBEsol, crystals that were too anharmonic for this method or had imaginary modes came out at 0.3 to 4 times the measured value."}, "notes": ["The crystal is taken as perfectly ordered, and any mixing of its elements on one kind of site, as in a solid solution, would usually lower the conductivity, and greatly if their masses differ widely.", "An element's sites are numbered in the order in which the structure lists them.", "Wavevectors q are in the reciprocal axes of the conventional cell.", "The remaining notes are on the crystal's structure and ground state.", "r²SCAN+rVV10 puts Cu's and Ag's filled d levels too high, so such a compound's gap is typically 0.6 to 1.1 eV too narrow, and can close."], "caution": "Some of these results are doubtful; see the notes after them.", "values": {"conductivity_W_per_m_K": null}, "structure": {"cell": {"a": 12.088, "b": 7.108, "c": 6.92, "beta": 127.87}, "sites": [["Ag", "4g", 0, 0.2142, 0], ["P", "4i", 0.1586, 0, 0.7263], ["Se", "4h", 0, 0.2378, 0.5], ["Se", "4i", 0.2187, 0, 0.0979], ["Se", "4i", 0.3235, 0, 0.6895]], "relaxed_in": "r²SCAN+rVV10", "starting_structure": "a calculated one, made by putting other elements into a structure from the Materials Project or the Crystallography Open Database and relaxing it with the learned potential PET-OMat"}, "ground_state": {"method": "r²SCAN+rVV10", "program": "dft", "energy_above_hull_meV_per_atom": 15, "magnetic_order": "none"}, "notes_on_the_results": {"notes": ["The conductivity isn't settled, since the fitted force constants give imaginary phonons, among them a long sound wave of 4i cm⁻¹ at q = (0, 1/7, 0) (in the Brillouin zone of C2/m), moving the atoms mostly along a, with 63% of its kinetic energy on Se (22% on Se3 and 21% on Se1) and 30% on Ag, which may be the fit's error or a real instability.", "With the imaginary modes simply left out, phono3py gives 0.54 W/(m K) at 300 K, as a mean over directions, with principal values from 0.39 to 0.79. That is by relaxation times and tunnelling, and without four-phonon scattering. It may be far off, and counts as no value. In our test in DFT, five real crystals with modes of up to 110i cm⁻¹ came out at 0.3 to 1.9 times their measured conductivities.", "A separate calculation of its harmonic spectrum, by frozen waves, found no imaginary mode at its own wavevectors."]}, "run_times": {"this_property": ["Drawing of randomly displaced supercells: 1 s on 4 vCPUs (AMD EPYC).", "r²SCAN+rVV10 single point, 146 runs: from 6 s (30 atoms, 9 k-points) to 25 s (50 atoms, 9 k-points) on 16 vCPUs (AMD EPYC), summing to 37 min.", "r²SCAN DFPT permittivity and Born charges with their ground state (10 atoms, 105 k-points, further k-points of its own for the field's response): 60 s on 16 vCPUs (AMD EPYC).", "phono3py, harmonic phonons, after a fit of force constants to given forces (10 atoms, 810 q-points): 54 s on 16 vCPUs (AMD EPYC).", "phono3py, phonon Boltzmann transport by relaxation times with three-phonon scattering, after a fit of force constants to given forces (10 atoms, 810 q-points): 2.9 min on 16 vCPUs (AMD EPYC).", "Together these used 11 vCPU-hours."]}}